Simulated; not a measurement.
{"material": "A free film of α-PbO₂-type (Pbcn) TiO2 with (001) faces, 7 layers of cations thick, at its crystal's own lattice, bare", "series": ["A free film of α-PbO₂-type (Pbcn) TiO2 with (001) faces, at its crystal's own lattice, bare. What changes is the thickness.", "A free film of a compound in the phase α-PbO₂-type (Pbcn) with (001) faces, 7 layers of cations thick, at its crystal's own lattice, bare. What changes is the compound."], "method": "Plane-wave PAW DFT in VASP 6.6.1, with static nuclei and a 600 eV cutoff, on a neutral periodic film of Ti14O28 with 14 Å of vacuum and a dipole correction. It was cut from the crystal's r²SCAN+rVV10 structure (indexed on a cell of 4.535, 5.497 and 4.885 Å at 90.0°, 90.0° and 90.0°), with a face of 4.535 × 5.497 Å at 90.0°. Energies are on a 2×2 k-mesh that is shifted off Γ. Levels are on a 4×2 one with Γ, which can miss a band's edge, and so are HSE06's energies, as differences from r²SCAN+rVV10's. One-shot HSE06 is HSE06's energy and levels on r²SCAN+rVV10's orbitals, without self-consistency. There is no vibrational energy, substrate or electrode. The learned potential PET-MAD, with an electrostatic term of ours, relaxed 173 arrangements of a face on 1 cut between the layers of cations, with the inside held, and then 16 whole films. It also relaxed 16 starts made from the forms that like films take at another thickness or strain, in a smaller cell or in a like compound. With steps from PET-MAD, r²SCAN+rVV10 relaxed 3 structures, and this is the lowest that keeps the phase. The others ended +0.00 and +0.00 eV from it. No larger cell was searched, and no other phase unless this film or a like one fell into it. Every atom was free, with no symmetry. The other functionals' values are single points on that structure and on its crystal's. By our own marks, a film keeps its phase if at most a twentieth of its middle layers' bonds break, as few are new, and as vectors they lie within 0.35 Å of the crystal's on average. A bond that moves by over 1.2 Å counts as broken.", "known_errors": ["r²SCAN+rVV10's bare surface energies, as means over Wulff shapes, against 17 measured on oxides, nearly all by calorimetry on powders: 28% off on average (our mark is 25%), and 7 are too large in size; the changes between them are 79% off (mark 50%), and 37 of 49 go the right way. This missed our marks. The measurements disagree too: monoclinic ZrO2 has 3.45 J/m² by its heat of solution (Radha et al., 2009), and 1.93 by that of adsorbing water (Drazin and Castro, 2015).", "r²SCAN+rVV10's shifts of the outer atoms, against 18 from diffraction on TiO2, Al2O3, MgO and ZnO: 64% off on average (our mark is 40%), and 12 are too large in size; 16 of 18 have the right sign. This missed our marks.", "The crystals' ionisation energies in HSE06, one-shot or self-consistent, against 9 from photoemission on oxides and GaN: 7% off on average (our mark is 10%), and 3 are too large in size; the changes between them are 71% off (mark 50%), and 24 of 27 go the right way. This missed our marks.", "A search with twice the effort, from another seed, found a lower form, by over 0.02 J/m², in 0 of 40 bare films that keep their phase. The largest gain was 0.00 J/m², or 0% of their mean surface energy.", "The records give the forms so found, but a film with no such start may have missed as much.", "In PBEsol, Quantum ESPRESSO's energies for each area differ from VASP's by 1.1% on average, in 82 of our bare films.", "On average over the 83 of our bare TiO2 films that had both, one-shot HSE06 differs from self-consistent HSE06 by 1.2% in the energy for each area, -0.04 eV (-0.4%) in the ionisation energy and +0.40 eV (+10.1%) in the gap.", "All these functionals put the anatase, brookite and α-PbO₂-type crystals under rutile, but calorimetry has the first two 27 and 7 meV per cation over it (Ranade et al., 2002), so comparisons of TiO2's phases are biased against rutile."], "thickness_at_the_crystal's_density_nm": 1.71, "r²SCAN+rVV10_phase": "Of the 48 bonds that its middle has as cut, it has broken 0, and it has made 0 new. As vectors they lie 0.06 Å from the crystal's. The coordination there is 5.5. So it keeps its phase.", "energies": {"about": "The film's energy over that of its crystal, for the area of its two faces, so it's their mean.", "surface_energy_J_per_m2": {"r²SCAN+rVV10": 1.56, "r²SCAN": 1.324, "PBEsol": 1.211, "LDA": 1.45, "one-shot HSE06": 1.178, "spread_as_percent_of_the_main_value": 24}, "the_compound's_usual_phase": "rutile (P4₂/mnm)", "the_film's_energy_over_that_phase's_crystal_meV_per_cation": {"r²SCAN+rVV10": 320.1, "r²SCAN": 274.7, "PBEsol": 246.2, "LDA": 294.1, "one-shot HSE06": 253.2}, "its_own_crystal's_part_of_that_meV_per_cation": {"r²SCAN+rVV10": -26.6, "r²SCAN": -19.5, "PBEsol": -23.0, "LDA": -28.2, "one-shot HSE06": -8.7}}, "r²SCAN+rVV10_stress": {"about": "The film's stress beyond its crystal's, as the mean of its two faces. It's positive where a face would shrink, and x is along the cell's first axis.", "surface_stress_N_per_m": {"xx": 0.42, "yy": 0.44, "xy": 0.0}}, "levels_eV": {"the_top's_vacuum_over_the_bottom's": {"r²SCAN+rVV10": 0.0, "r²SCAN": 0.0, "PBEsol": 0.0, "LDA": 0.0}, "about_the_edges": "Against the vacuum beside each face. The film's own edges are its last filled and first empty levels, wherever in the film they lie. The crystal's edges are those of the bulk, placed by the mean potential at the middle layers' cations, so they leave out surface states and confinement.", "the_film's_own_edges": {"r²SCAN+rVV10": {"top": {"ionisation_energy": 7.25, "electron_affinity": 4.33}, "bottom": {"ionisation_energy": 7.25, "electron_affinity": 4.34}, "gap": 2.91}, "one-shot HSE06": {"top": {"ionisation_energy": 7.94, "electron_affinity": 3.44}, "bottom": {"ionisation_energy": 7.95, "electron_affinity": 3.45}, "gap": 4.5}}, "the_crystal's_edges": {"r²SCAN+rVV10": {"top": {"ionisation_energy": 7.42, "electron_affinity": 4.36}, "bottom": {"ionisation_energy": 7.42, "electron_affinity": 4.37}, "gap": 3.05}, "one-shot HSE06": {"top": {"ionisation_energy": 8.08, "electron_affinity": 3.49}, "bottom": {"ionisation_energy": 8.09, "electron_affinity": 3.49}, "gap": 4.59}}}, "r²SCAN+rVV10_structure": {"about": "Coordinations are Hoppe's effective ones, with their weighted bond lengths. An anion's charge is Bader's, with its hydrogens'. A face's anions are those down to 1.2 Å under its outer layer of cations.", "space_group_within_0.05_A": "Pnc2", "its_cut_leaves_two_like_faces": true, "the_crystal": {"coordination": 5.6, "bond_A": 1.941, "bader_charge_e": 2.35, "anions": ["8 O on 3 cations at 1.97 Å, -1.18 e"]}, "layers_of_cations_from_the_top": {"coordination": [4.3, 5.6, 5.5, 5.6, 5.5, 5.6, 4.3], "bond_A": [1.877, 1.937, 1.938, 1.942, 1.938, 1.937, 1.877], "bader_charge_e": [2.29, 2.35, 2.35, 2.36, 2.35, 2.35, 2.29]}, "spacings_between_them_A": [2.367, 2.484, 2.429, 2.429, 2.484, 2.367], "their_changes_from_the_crystal's_percent": [-3.1, 1.7, -0.5, -0.5, 1.7, -3.1], "each_face's_anions_and_any_foreign_ones_inside": {"top": ["2 O on 2 cations at 1.84 Å, -1.09 e", "2 O on 3 cations at 2.02 Å, -1.22 e"], "bottom": ["2 O on 2 cations at 1.84 Å, -1.09 e", "2 O on 3 cations at 2.02 Å, -1.22 e"]}, "cell_A": [[4.535, 0.0, 0.0], [0.0, 5.497, 0.0], [0.0, 0.0, 30.2]], "fractional_positions": {"O": "0.2658 0.9172 0.7685; 0.2314 0.4173 0.7683; 0.7153 0.3792 0.7175; 0.7820 0.8792 0.7175; 0.2291 0.1310 0.6876; 0.2689 0.6312 0.6876; 0.7703 0.1204 0.6345; 0.7277 0.6204 0.6345; 0.2711 0.3858 0.6083; 0.2263 0.8858 0.6082; 0.7287 0.3833 0.5534; 0.7688 0.8833 0.5533; 0.2292 0.1183 0.5273; 0.2690 0.6183 0.5272; 0.7691 0.1184 0.4728; 0.7293 0.6183 0.4727; 0.2690 0.3833 0.4466; 0.2288 0.8833 0.4466; 0.7265 0.3859 0.3918; 0.7714 0.8858 0.3917; 0.2280 0.1204 0.3655; 0.2706 0.6204 0.3655; 0.7693 0.1313 0.3124; 0.7295 0.6310 0.3124; 0.2824 0.3793 0.2825; 0.2158 0.8793 0.2825; 0.7320 0.9174 0.2317; 0.7662 0.4173 0.2315", "Ti": "0.0512 0.1649 0.7411; 0.4463 0.6655 0.7410; 0.5241 0.3399 0.6627; 0.9738 0.8399 0.6627; 0.0081 0.1809 0.5804; 0.4900 0.6808 0.5804; 0.4990 0.3283 0.5000; 0.9990 0.8284 0.5000; 0.9902 0.1808 0.4196; 0.5083 0.6809 0.4196; 0.4741 0.3399 0.3373; 0.0244 0.8399 0.3373; 0.9468 0.1656 0.2590; 0.5517 0.6651 0.2589"}}, "run_times": ["a crystal's r²SCAN+rVV10 relaxation in VASP, with steps from PET-MAD (12 atoms): 394 s on 16 vCPUs (AMD EPYC).", "a search of the faces with the learned potential PET-MAD, 2 runs (42 atoms): 142 to 159 s each on 16 vCPUs (AMD EPYC).", "a film's r²SCAN+rVV10 relaxation in VASP, with steps from PET-MAD, 3 runs (42 atoms): 750 to 1,186 s each on 16 vCPUs (AMD EPYC, Intel Xeon).", "relaxations with the learned potential PET-MAD, 2 runs (42 atoms): 33 to 58 s each on 8 vCPUs (AMD EPYC).", "a film's single points in VASP, in r²SCAN+rVV10, r²SCAN, PBEsol and the LDA, with Bader's charges by critic2 (42 atoms): 994 s on 16 vCPUs (AMD EPYC).", "a film's one-shot HSE06 single point in VASP, after one in r²SCAN+rVV10 (42 atoms): 1,207 s on 16 vCPUs (AMD EPYC).", "a crystal's single points in VASP, in r²SCAN+rVV10, r²SCAN, PBEsol and the LDA, with Bader's charges by critic2, 2 runs (6 to 12 atoms): 170 to 211 s each on 8 vCPUs (AMD EPYC).", "a crystal's one-shot HSE06 single point in VASP, after one in r²SCAN+rVV10, 2 runs (6 to 12 atoms): 256 to 351 s each on 8 vCPUs (AMD EPYC).", "a crystal's single points in VASP, in r²SCAN+rVV10, r²SCAN, PBEsol and the LDA, with Bader's charges by critic2 (12 atoms): 270 s on 16 vCPUs (AMD EPYC).", "a crystal's one-shot HSE06 single point in VASP, after one in r²SCAN+rVV10 (12 atoms): 201 s on 16 vCPUs (Intel Xeon).", "a crystal's r²SCAN+rVV10 relaxation in VASP, with steps from PET-MAD (6 atoms): 218 s on 8 vCPUs (AMD EPYC)."]}